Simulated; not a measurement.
{"formula": "SrCa4O5", "space_group": "C2/m", "property": "point defect", "of": {"defect": "Yb on Ca's site", "site_is_one_of": [["Ca", "4i", 0.1979, 0, 0.7962], ["Ca", "4i", 0.399, 0, 0.5952]]}, "method": {"name": "r²SCAN supercell at one k-point, searched from several starting structures in PBEsol, corrected for its size, and set against HSE06's band edges", "program": "VASP 6.6.1, with our DFT code for the band edges and the permittivity, and pydefect 0.10.1 for the correction", "known_error": "Levels of a 4f shell weren't checked against measurement, but in r²SCAN Eu's lay 1.1 and 2.9 eV nearer the valence band, in two crystals, than an empirical model of spectra puts them; formation energies were 0.5 eV off for Schottky and Frenkel pairs, nearly all in halides, and a like calculation of neutral oxygen vacancies was 0.8 eV off."}, "notes": ["Charges from +4 to −2 were calculated, in a supercell of 80 atoms whose images lie 10.9 Å apart. There, at one mean-value k-point, away from Γ, VASP relaxed 23 defect structures with PBEsol, and then, with r²SCAN, the best at each charge that the defect held. A relaxation stops, often at its first step in the second functional, once it is predicted to gain under 4 meV more in the first or 8 meV in the second, and that gain is counted. One that runs out of steps may have up to 50 meV left. The size correction (after Kumagai and Oba) uses a static permittivity of 15.0 to 16.1 by axis.", "An electron that might trap itself beside it wasn't sought. Only the nearest neighbours are listed, so longer bonds may be left out.", "The remaining notes are on the crystal's structure and ground state.", "The gap in r²SCAN is typically 20 to 30% too narrow, by our tests."], "caution": "Some of these results are doubtful; see the notes after them.", "structure": {"cell": {"a": 11.429, "b": 3.44, "c": 8.452, "beta": 119.49}, "sites": [["Sr", "2a", 0, 0, 0], ["Ca", "4i", 0.1979, 0, 0.7962], ["Ca", "4i", 0.399, 0, 0.5952], ["O", "2c", 0, 0, 0.5], ["O", "4i", 0.2039, 0, 0.3082], ["O", "4i", 0.3951, 0, 0.1074]], "relaxed_in": "r²SCAN", "starting_structure": "a calculated one from the Alexandria database"}, "values": {"stable_charges": null, "transition_levels": null, "formation_energy_with_fermi_level_at_valence_band_top_eV": null, "formation_energy_with_fermi_level_in_mid_gap_eV": null}, "ground_state": {"method": "r²SCAN", "program": "our DFT code", "energy_above_hull_meV_per_atom": 20, "magnetic_order": "none"}, "notes_on_the_results": {"notes": ["The band edges are HSE06's, by our DFT code, 5.2 eV apart. Aligned by the mean electrostatic potential, HSE06's valence-band top lies 0.73 eV below r²SCAN's, and its conduction-band bottom 0.37 eV above r²SCAN's, whose gap is 4.06 eV with the supercell's settings. Unless it is said below, a deep level stays put while those edges move, so its depth changes by that edge's shift.", "The defect's levels aren't settled, since at a charge of +4, +3, +2, +1, −1 and −2 a run didn't finish or didn't settle.", "The study goes on without counting those runs of the defect, so none of the numbers below is settled. That leaves no calculated state at a charge of +4, +3, +1, −1 and −2, though one there may be stable. It may lie far lower, so any formation energy below may be far too high, and any charge beyond those that were calculated is a guess. As the Fermi level rises through the gap, the defect's charge goes from +2 to 0. (+2/0) isn't settled: at a charge of +1, a state that holds its electron may be missing. Whatever that state's energy, the charges +2 and 0 cross 1.65 eV above the valence-band top and 3.51 eV below the conduction-band bottom. The charge of 0 may not be stable at all, since the state at a charge of +1 may lie lower.", "At a charge of 0, it has 6 O at 2.34 to 2.44 Å, where Ca had 6 O at 2.37 to 2.48 Å. At a charge of +2, it has 6 O at 2.26 to 2.30 Å, where Ca had 6 O at 2.37 to 2.48 Å.", "Formation energy, not settled: 0.01 eV with the Fermi level in mid-gap (−3.30 eV at the valence-band top and 0.01 eV at the conduction-band bottom), under the conditions of growth that favour the defect most, with chemical potentials, counted from the elements at 0 K, of −0.40 eV for Yb and −0.49 eV for Ca, in equilibrium with solid CaO from the Materials Project and solid YbO from the Materials Project. Where the energy is below zero, the defect would form until it had moved the Fermi level. These energies put the crystal 20 meV per atom above its competing phases of other formulas, which is within the functional's error, so it is taken as level with them, which narrows the chemical potentials' range or fixes them.", "At a charge of +4, +3, +2, +1, 0, −1 and −2 at least one starting structure didn't settle, or rearranged the whole cell, and is left out. It didn't settle on every site, so a lower one may have been missed. Where Yb has a partly filled d or f shell, its levels are less sure, since r²SCAN misplaces such a shell. Spin–orbit coupling is left out, though it is strong in the f shell of Yb. Not every starting structure settled in the search for a distortion that traps a hole at a charge of 0, so a lower state at a charge of +1 may have been missed.", "These further numbers aren't settled. With a calculated band mass of 0.55 free-electron masses, a hydrogen-like model would bind the electron at a charge of +1 by roughly 0.13 eV."]}, "run_times": {"this_property": ["Our DFT code, r²SCAN single point (10 atoms, 81 k-points): 8 s on 4 vCPUs (AMD EPYC).", "Our DFT code, HSE06 single point (10 atoms, 36 k-points): 27 s on 16 vCPUs (AMD EPYC).", "Our DFT code, r²SCAN single point with band energies (10 atoms, 144 k-points, bands at 4 k-points): 10 s on 4 vCPUs (AMD EPYC).", "Our DFT code, r²SCAN DFPT Γ-point phonons, permittivity and Born charges with their ground state (10 atoms, 81 k-points, further k-points of its own for the field's response): 19 s on 16 vCPUs (AMD EPYC).", "pydefect, finite-size charge corrections, 11 runs: 2 to 3 s each on 4 vCPUs (AMD EPYC), summing to 24 s.", "Its runs, timed or not, include those on the perfect crystal, and any on an element, but not those behind its hull of competing phases."]}}